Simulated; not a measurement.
{"material": "amorphous B₀.₉Ga₀.₁O₁.₅ on 4H-SiC", "family": "amorphous insulators on GaN and silicon carbide", "design": {"channel": "4H-SiC", "host": "B", "guest": "Ga", "share": 0.1, "nitrogen": 0}, "what": "one cell of amorphous B₀.₉Ga₀.₁O₁.₅", "formula": "Ga5B47O78", "method": "Quenched from the melt with the learned potential PET-MAD, which also gave the vibrations, and relaxed with its cell in r²SCAN (our DFT code). The gap with vibrations is from one snapshot, so its difference from the gap at rest is noisy. A gap is at Γ. It passes over one filled level for every 20 anions, and up to as many empty ones that are spread over fewer than ten atoms. The optical permittivity is from r²SCAN in VASP.", "check_against_measurements": {"summary": "Barriers for holes were compared with 18 photoemission values from three groups, mostly of simple oxides on GaN. A change of insulator within one group's values was 0.63 eV off, against 1.03 eV for predicting no change, but among the metal oxides alone it was hardly better than predicting no change. Barriers for electrons failed the same check (1.6 eV off, no better than no change), and oxynitrides, the interface's own dipole and the other properties are unchecked.", "properties": {"barrier for holes": {"bar": "missed, with an error in a change of 0.63 eV, where 0.5 was allowed and predicting no change gives 1.03", "least_change_taken_as_resolved": "0.65 eV"}}, "failed": {"barrier for electrons": "an error in a change of 1.63 eV, against a bar of 0.50 and 1.60 for predicting no change"}}, "known_limit": "Against 12 measured cases on GaN and SiC, ten of this method's conduction edges were within about 0.8 eV, as often high as low. MgO's was about 3 eV too low, and that of an oxide of Al and Ti 1.5 eV too high. So a change in the barrier for electrons between insulators was no better than predicting none.", "caveats": ["By our own rule, a cell is partly crystallised if its cations' strongest Bragg peak is over half a perfect crystal's. Glassy ones have 0.15 to 0.4 of it, and some lie between.", "The hybrid's gaps of these glasses can miss those of real films by about 2 eV either way. Silica's is 9.9 eV against a measured 8.9 (Afanas'ev and Stesmans, 2000), and MgO's barriers on GaN are 2.3 eV for holes and 0.1 for electrons, against a measured 1.2 and 2.8 (Supardan and colleagues, 2019)."], "quench_ps": 14.1, "partly_crystallised": false, "density_g_cm3": 1.975, "optical_permittivity_zz": 2.114, "gap_ev": {"r2scan": 5.823, "hse06": 7.069, "dielectric_dependent_pbe0": 10.262, "dielectric_dependent_pbe0_with_vibrations": 9.314}, "cations": {"B": {"anions_around": 3.0, "median_bond_angstrom": 1.367}, "Ga": {"anions_around": 4.4, "median_bond_angstrom": 1.835}}, "largest_force_left_ev_angstrom": 0.082, "structure_from_learned_potential": {"lattice_angstrom": [[12.356, 0.0, 0.0], [0.0, 12.356, 0.0], [0.0, 0.0, 12.356]], "sites_fractional": [["O", 0.6176, 0.9847, 0.5501], ["B", 0.4041, 0.3017, 0.3589], ["B", 0.181, 0.0031, 0.2257], ["O", 0.4575, 0.5117, 0.1184], ["O", 0.3083, 0.5491, 0.2336], ["O", 0.432, 0.4185, 0.9561], ["O", 0.985, 0.9842, 0.4516], ["O", 0.8229, 0.3194, 0.3966], ["B", 0.1241, 0.3128, 0.8891], ["O", 0.6854, 0.8205, 0.476], ["B", 0.8539, 0.4198, 0.6077], ["O", 0.0598, 0.2487, 0.9535], ["O", 0.5487, 0.9587, 0.723], ["B", 0.0701, 0.8694, 0.798], ["O", 0.5134, 0.7273, 0.5892], ["O", 0.129, 0.9699, 0.1311], ["O", 0.5217, 0.9284, 0.9082], ["O", 0.379, 0.1853, 0.821], ["B", 0.3905, 0.4549, 0.0481], ["O", 0.7704, 0.3524, 0.579], ["O", 0.5771, 0.5491, 0.6233], ["O", 0.9415, 0.982, 0.2659], ["Ga", 0.8032, 0.9223, 0.1026], ["O", 0.8139, 0.2912, 0.206], ["O", 0.1277, 0.9848, 0.3239], ["B", 0.9527, 0.5479, 0.4833], ["O", 0.0919, 0.4161, 0.8683], ["O", 0.5936, 0.7729, 0.3175], ["B", 0.9119, 0.7406, 0.5125], ["B", 0.396, 0.7237, 0.8338], ["B", 0.0797, 0.2105, 0.0576], ["B", 0.229, 0.9818, 0.8327], ["O", 0.8931, 0.8181, 0.4372], ["O", 0.8859, 0.6363, 0.4926], ["B", 0.6335, 0.7431, 0.4168], ["O", 0.3973, 0.4095, 0.3936], ["B", 0.0225, 0.9838, 0.3485], ["B", 0.4157, 0.56, 0.2087], ["O", 0.5576, 0.2152, 0.946], ["B", 0.5117, 0.7275, 0.2584], ["O", 0.3492, 0.2759, 0.2701], ["O", 0.2963, 0.9512, 0.9143], ["B", 0.743, 0.432, 0.0038], ["B", 0.6568, 0.6018, 0.9489], ["B", 0.0471, 0.4608, 0.1365], ["O", 0.9573, 0.7759, 0.6088], ["O", 0.172, 0.902, 0.7785], ["Ga", 0.8616, 0.1403, 0.0452], ["O", 0.7976, 0.9758, 0.494], ["B", 0.0878, 0.8715, 0.106], ["O", 0.9964, 0.9406, 0.8463], ["O", 0.1092, 0.7786, 0.1596], ["O", 0.6556, 0.8958, 0.0414], ["B", 0.5521, 0.2566, 0.489], ["O", 0.6565, 0.2558, 0.4531], ["B", 0.2701, 0.1816, 0.8253], ["B", 0.87, 0.0652, 0.2558], ["B", 0.8721, 0.3677, 0.1494], ["B", 0.4304, 0.7925, 0.559], ["B", 0.1757, 0.7505, 0.2444], ["O", 0.4433, 0.9022, 0.5697], ["B", 0.0206, 0.4786, 0.9267], ["O", 0.277, 0.0502, 0.2266], ["O", 0.9664, 0.4056, 0.1902], ["O", 0.7962, 0.0552, 0.1703], ["O", 0.72, 0.5384, 0.0156], ["O", 0.4896, 0.3871, 0.7498], ["O", 0.2159, 0.2778, 0.8399], ["O", 0.0393, 0.7651, 0.7794], ["B", 0.8335, 0.2546, 0.3097], ["B", 0.4711, 0.3572, 0.6416], ["O", 0.1274, 0.6948, 0.3246], ["O", 0.3992, 0.6206, 0.8019], ["O", 0.4088, 0.1875, 0.0609], ["O", 0.2132, 0.0873, 0.8074], ["B", 0.3552, 0.8091, 0.1661], ["O", 0.7856, 0.778, 0.0944], ["O", 0.1749, 0.2204, 0.1061], ["O", 0.4552, 0.8029, 0.7806], ["O", 0.3912, 0.4113, 0.5886], ["O", 0.866, 0.4438, 0.7159], ["O", 0.6744, 0.3616, 0.9516], ["O", 0.0418, 0.5533, 0.4195], ["O", 0.3316, 0.7562, 0.9193], ["O", 0.9392, 0.529, 0.8722], ["B", 0.9679, 0.933, 0.9509], ["O", 0.2823, 0.4424, 0.0747], ["B", 0.5681, 0.6347, 0.5573], ["O", 0.2841, 0.7755, 0.245], ["B", 0.6662, 0.2524, 0.9589], ["B", 0.2426, 0.4885, 0.1673], ["O", 0.879, 0.9914, 0.9895], ["O", 0.0177, 0.862, 0.0192], ["B", 0.9235, 0.5261, 0.7621], ["O", 0.8663, 0.1496, 0.3244], ["O", 0.2036, 0.6194, 0.4862], ["O", 0.5335, 0.2793, 0.5966], ["O", 0.4815, 0.6234, 0.2711], ["O", 0.4635, 0.7937, 0.1818], ["Ga", 0.3035, 0.1816, 0.1681], ["B", 0.891, 0.9259, 0.4645], ["B", 0.6981, 0.9259, 0.5038], ["O", 0.1372, 0.4808, 0.196], ["B", 0.5726, 0.9606, 0.9974], ["O", 0.927, 0.4538, 0.5326], ["B", 0.3092, 0.6494, 0.4964], ["B", 0.5074, 0.8956, 0.8033], ["B", 0.9853, 0.7156, 0.6977], ["O", 0.6243, 0.569, 0.8531], ["O", 0.9598, 0.6088, 0.699], ["O", 0.3348, 0.7548, 0.5181], ["B", 0.3184, 0.855, 0.9666], ["B", 0.7498, 0.3095, 0.4797], ["O", 0.5499, 0.0523, 0.0522], ["O", 0.8363, 0.3926, 0.0489], ["B", 0.1264, 0.6232, 0.4083], ["O", 0.3871, 0.5725, 0.4897], ["B", 0.3901, 0.4615, 0.4889], ["O", 0.0361, 0.4974, 0.0338], ["Ga", 0.4455, 0.3052, 0.8706], ["O", 0.4722, 0.2339, 0.4161], ["B", 0.4995, 0.1472, 0.0232], ["B", 0.6896, 0.7832, 0.0394], ["O", 0.3211, 0.8619, 0.0762], ["O", 0.988, 0.1676, 0.1072], ["Ga", 0.5167, 0.544, 0.758], ["B", 0.5351, 0.946, 0.6134], ["O", 0.622, 0.6416, 0.4593], ["O", 0.7442, 0.1787, 0.9731], ["O", 0.6349, 0.7085, 0.9848]]}, "structure_after_r2scan": {"lattice_angstrom": [[12.002, -0.529, -0.316], [-0.529, 11.993, 0.378], [-0.316, 0.378, 12.335]], "sites_fractional": [["O", 0.6453, 0.0158, 0.6084], ["B", 0.3902, 0.3437, 0.3294], ["B", 0.1961, 0.0198, 0.2471], ["O", 0.4917, 0.5246, 0.0636], ["O", 0.3532, 0.6023, 0.1592], ["O", 0.4397, 0.3877, 0.9424], ["O", 0.9865, 0.9696, 0.4554], ["O", 0.7744, 0.2292, 0.4215], ["B", 0.1056, 0.2699, 0.8546], ["O", 0.6374, 0.9068, 0.4534], ["B", 0.8012, 0.3859, 0.6002], ["O", 0.0511, 0.1993, 0.9343], ["O", 0.5466, 0.9765, 0.7647], ["B", 0.0366, 0.8345, 0.8081], ["O", 0.5214, 0.7642, 0.6101], ["O", 0.1546, 0.9791, 0.1488], ["O", 0.5256, 0.8903, 0.9401], ["O", 0.37, 0.1628, 0.8182], ["B", 0.4084, 0.4597, 0.0082], ["O", 0.7133, 0.3098, 0.5763], ["O", 0.5973, 0.5896, 0.6345], ["O", 0.9476, 0.9874, 0.2651], ["Ga", 0.8359, 0.9271, 0.1331], ["O", 0.8552, 0.3532, 0.2837], ["O", 0.1377, 0.9871, 0.3405], ["B", 0.9182, 0.5391, 0.4937], ["O", 0.0637, 0.3703, 0.8281], ["O", 0.6223, 0.7993, 0.3012], ["B", 0.8765, 0.7339, 0.4907], ["B", 0.3937, 0.7099, 0.8513], ["B", 0.1004, 0.2034, 0.0439], ["B", 0.216, 0.9393, 0.8527], ["O", 0.8427, 0.8253, 0.4296], ["O", 0.8621, 0.6298, 0.456], ["B", 0.6351, 0.8039, 0.4114], ["O", 0.4065, 0.4543, 0.3605], ["B", 0.0284, 0.9785, 0.3559], ["B", 0.4638, 0.5954, 0.1366], ["O", 0.5747, 0.1999, 0.9282], ["B", 0.5321, 0.7525, 0.2434], ["O", 0.3695, 0.3263, 0.2243], ["O", 0.2911, 0.9133, 0.9345], ["B", 0.7643, 0.4174, 0.0196], ["B", 0.6896, 0.5938, 0.9563], ["B", 0.067, 0.4811, 0.101], ["O", 0.9269, 0.7614, 0.5905], ["O", 0.1488, 0.8535, 0.8073], ["Ga", 0.8951, 0.147, 0.0247], ["O", 0.8107, 0.9866, 0.5266], ["B", 0.1011, 0.8789, 0.1254], ["O", 0.9696, 0.9072, 0.8517], ["O", 0.0765, 0.7929, 0.1997], ["O", 0.6814, 0.8843, 0.0626], ["B", 0.4841, 0.2505, 0.4832], ["O", 0.584, 0.2292, 0.444], ["B", 0.2577, 0.1498, 0.8172], ["B", 0.892, 0.0858, 0.2492], ["B", 0.8951, 0.3906, 0.1848], ["B", 0.4386, 0.8293, 0.5716], ["B", 0.1375, 0.7397, 0.28], ["O", 0.4523, 0.9401, 0.5929], ["B", 0.0133, 0.4357, 0.8947], ["O", 0.2874, 0.0891, 0.2539], ["O", 0.9939, 0.4543, 0.1819], ["O", 0.8152, 0.0762, 0.1622], ["O", 0.7539, 0.5279, 0.0273], ["O", 0.486, 0.3922, 0.7332], ["O", 0.1967, 0.2431, 0.8066], ["O", 0.9873, 0.7356, 0.774], ["B", 0.8436, 0.2529, 0.34], ["B", 0.4581, 0.3686, 0.6252], ["O", 0.0788, 0.6821, 0.3603], ["O", 0.4139, 0.6094, 0.8198], ["O", 0.4383, 0.1698, 0.0628], ["O", 0.1999, 0.0461, 0.8175], ["B", 0.3261, 0.7745, 0.2022], ["O", 0.8228, 0.7775, 0.1152], ["O", 0.2094, 0.223, 0.0588], ["O", 0.4282, 0.8086, 0.7929], ["O", 0.4135, 0.4498, 0.5591], ["O", 0.8274, 0.4, 0.7087], ["O", 0.7038, 0.3545, 0.9448], ["O", 0.0323, 0.5447, 0.4999], ["O", 0.3371, 0.7194, 0.9455], ["O", 0.9276, 0.4946, 0.8531], ["B", 0.9814, 0.9239, 0.959], ["O", 0.2974, 0.4705, 0.0264], ["B", 0.5824, 0.6837, 0.5733], ["O", 0.2515, 0.7446, 0.2823], ["B", 0.691, 0.2415, 0.9398], ["B", 0.2704, 0.5379, 0.1032], ["O", 0.9113, 0.99, 0.0082], ["O", 0.0567, 0.8669, 0.021], ["B", 0.8807, 0.494, 0.7495], ["O", 0.9079, 0.1673, 0.3175], ["O", 0.2144, 0.6269, 0.4986], ["O", 0.4775, 0.2662, 0.5928], ["O", 0.5467, 0.6616, 0.1859], ["O", 0.4347, 0.8017, 0.2375], ["Ga", 0.3285, 0.1992, 0.1532], ["B", 0.8786, 0.9276, 0.4729], ["B", 0.6959, 0.9681, 0.529], ["O", 0.163, 0.544, 0.1315], ["B", 0.5937, 0.9418, 0.0147], ["O", 0.8589, 0.4395, 0.5182], ["B", 0.3195, 0.6784, 0.4872], ["B", 0.4975, 0.8937, 0.8311], ["B", 0.9344, 0.6953, 0.6845], ["O", 0.6494, 0.5596, 0.8607], ["O", 0.8853, 0.5888, 0.6824], ["O", 0.344, 0.7858, 0.5176], ["B", 0.3072, 0.8127, 0.9911], ["B", 0.6909, 0.2584, 0.4813], ["O", 0.5787, 0.041, 0.0542], ["O", 0.8326, 0.3604, 0.0929], ["B", 0.1103, 0.6197, 0.4517], ["O", 0.4004, 0.6168, 0.4542], ["B", 0.4058, 0.5024, 0.4571], ["O", 0.0494, 0.4434, 0.9999], ["Ga", 0.4567, 0.2857, 0.8517], ["O", 0.3958, 0.2607, 0.4119], ["B", 0.5235, 0.1329, 0.0197], ["B", 0.725, 0.7753, 0.0545], ["O", 0.2878, 0.8079, 0.0994], ["O", 0.0152, 0.1887, 0.1146], ["Ga", 0.5322, 0.552, 0.7634], ["B", 0.546, 0.9771, 0.6534], ["O", 0.6338, 0.7067, 0.4759], ["O", 0.7704, 0.1704, 0.9448], ["O", 0.6763, 0.7024, 0.9859]]}, "run_times": ["r²SCAN and HSE06 on the channel's crystal in our DFT code (8 atoms): 8 s on 16 vCPUs (Intel Xeon).", "melt, quench and vibrations of the glass with PET-MAD, 6 runs (130 atoms): 2,469 to 3,295 s each on 4 vCPUs (AMD EPYC).", "r²SCAN relaxation of the glass in our DFT code, 6 runs (130 atoms): 175 to 1,091 s each on 16 vCPUs (AMD EPYC, Intel Xeon).", "levels of the glass in our DFT code, once with HSE06 and twice with dielectric-dependent PBE0, 6 runs (130 atoms): 273 to 951 s each on 16 vCPUs (AMD EPYC, Intel Xeon).", "melt and quench of the insulator on the channel with PET-MAD, 10 runs (305 atoms): 729 to 2,109 s each on 16 vCPUs (AMD EPYC, Intel Xeon).", "r²SCAN relaxation of the stack in our DFT code, 10 runs (401 atoms): 238 to 690 s each on 16 vCPUs (Intel Xeon)."]}